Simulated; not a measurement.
{"series": "The ions of TaCl₄₋ₙIₙ, in the gas", "what_changes": "the number of Cl ligands that I replaces, n", "about": "These values are gathered from the members' own records, and the series may have further members that aren't given here. A pair of members is compared in the methods that have both. The methods disagree on it if two put it in opposite orders, each by more than any stated margin, and it's otherwise too close to tell if one is within that margin. Signs are counted likewise. A percentage is null where the mean size is within the margin. Agreement between methods doesn't show that they're right.", "quantities": [{"quantity": "the vertical ionisation energy, in eV", "methods_and_checks": ["Single points in PySCF, in a triple-zeta basis with diffuse functions (quadruple zeta for CCSD(T)), on ωB97X-D3(BJ) structures, with a shared spin–orbit shift and, unless the value is vertical, zero-point energy. A member may never have been made. The check that follows covers only the members that are marked as within it. On 24 measured vertical ionisation energies of transition metals' compounds (d⁰ and d¹⁰ halides and oxides, metallocenes and two carbonyls), ωB97M-V is off by a mean of 0.22 eV (2.3%), which passes the limit of 5% that was set beforehand, as do its trends."], "members": [{"member": "TaCl4", "ωB97M-V": 7.76, "PBE0-D3(BJ)": 7.63, "r²SCAN-D4": 7.49, "B2GP-PLYP-D3(BJ)": 7.47, "CCSD(T)": 7.55}, {"member": "TaCl3I", "ωB97M-V": 7.48, "PBE0-D3(BJ)": 7.3, "r²SCAN-D4": 7.15, "B2GP-PLYP-D3(BJ)": 7.09, "CCSD(T)": 7.19}, {"member": "TaI4", "note": "ωB97M-V is 0.41 eV from CCSD(T) for this value, so the main value is unsure.", "ωB97M-V": 6.94, "PBE0-D3(BJ)": 6.67, "r²SCAN-D4": 6.53, "B2GP-PLYP-D3(BJ)": 6.35, "CCSD(T)": 6.53}], "agreement": {"margin": 0.05, "all methods": {"on_each_member's_sign": {"agree": 3, "disagree": 0}, "on_each_pair's_order": {"agree": 3, "disagree": 0}}, "PBE0-D3(BJ) against ωB97M-V": {"on_each_member's_sign": {"agree": 3, "disagree": 0}, "on_each_pair's_order": {"agree": 3, "disagree": 0}, "mean_difference": -0.193, "mean_absolute_difference_as_percent_of_the_mean_size": 2.6, "mean_absolute_difference_in_changes_between_members_as_percent_of_their_mean_size": 17.1}, "r²SCAN-D4 against ωB97M-V": {"on_each_member's_sign": {"agree": 3, "disagree": 0}, "on_each_pair's_order": {"agree": 3, "disagree": 0}, "mean_difference": -0.337, "mean_absolute_difference_as_percent_of_the_mean_size": 4.6, "mean_absolute_difference_in_changes_between_members_as_percent_of_their_mean_size": 17.1}, "B2GP-PLYP-D3(BJ) against ωB97M-V": {"on_each_member's_sign": {"agree": 3, "disagree": 0}, "on_each_pair's_order": {"agree": 3, "disagree": 0}, "mean_difference": -0.423, "mean_absolute_difference_as_percent_of_the_mean_size": 5.7, "mean_absolute_difference_in_changes_between_members_as_percent_of_their_mean_size": 36.6}, "CCSD(T) against ωB97M-V": {"on_each_member's_sign": {"agree": 3, "disagree": 0}, "on_each_pair's_order": {"agree": 3, "disagree": 0}, "mean_difference": -0.303, "mean_absolute_difference_as_percent_of_the_mean_size": 4.1, "mean_absolute_difference_in_changes_between_members_as_percent_of_their_mean_size": 24.4}}}, {"quantity": "the adiabatic ionisation energy, in eV", "methods_and_checks": ["Single points in PySCF, in a triple-zeta basis with diffuse functions (quadruple zeta for CCSD(T)), on ωB97X-D3(BJ) structures, with a shared spin–orbit shift and, unless the value is vertical, zero-point energy. A member may never have been made. Each ion has the lowest form that any start reached. Other isomers weren't searched for, and may lie lower. The check that follows covers only the members that are marked as within it. On 23 measured adiabatic ionisation energies of transition metals' compounds (small oxides, carbonyls, Cp compounds and three monofluorides), ωB97M-V is off by a mean of 0.22 eV (2.9%), which passes the limit of 5% that was set beforehand, as do its trends."], "members": [{"member": "TaCl4", "ωB97M-V": 7.26, "PBE0-D3(BJ)": 7.13, "r²SCAN-D4": 7.02, "B2GP-PLYP-D3(BJ)": 7.02, "CCSD(T)": 7.13}, {"member": "TaCl3I", "ωB97M-V": 7.15, "PBE0-D3(BJ)": 6.98, "r²SCAN-D4": 6.87, "B2GP-PLYP-D3(BJ)": 6.83, "CCSD(T)": 6.97}, {"member": "TaI4", "ωB97M-V": 6.88, "PBE0-D3(BJ)": 6.64, "r²SCAN-D4": 6.55, "B2GP-PLYP-D3(BJ)": 6.37, "CCSD(T)": 6.59}], "agreement": {"margin": 0.05, "all methods": {"on_each_member's_sign": {"agree": 3, "disagree": 0}, "on_each_pair's_order": {"agree": 3, "disagree": 0}}, "PBE0-D3(BJ) against ωB97M-V": {"on_each_member's_sign": {"agree": 3, "disagree": 0}, "on_each_pair's_order": {"agree": 3, "disagree": 0}, "mean_difference": -0.18, "mean_absolute_difference_as_percent_of_the_mean_size": 2.5, "mean_absolute_difference_in_changes_between_members_as_percent_of_their_mean_size": 28.9}, "r²SCAN-D4 against ωB97M-V": {"on_each_member's_sign": {"agree": 3, "disagree": 0}, "on_each_pair's_order": {"agree": 3, "disagree": 0}, "mean_difference": -0.283, "mean_absolute_difference_as_percent_of_the_mean_size": 4.0, "mean_absolute_difference_in_changes_between_members_as_percent_of_their_mean_size": 23.7}, "B2GP-PLYP-D3(BJ) against ωB97M-V": {"on_each_member's_sign": {"agree": 3, "disagree": 0}, "on_each_pair's_order": {"agree": 3, "disagree": 0}, "mean_difference": -0.357, "mean_absolute_difference_as_percent_of_the_mean_size": 5.0, "mean_absolute_difference_in_changes_between_members_as_percent_of_their_mean_size": 71.1}, "CCSD(T) against ωB97M-V": {"on_each_member's_sign": {"agree": 3, "disagree": 0}, "on_each_pair's_order": {"agree": 3, "disagree": 0}, "mean_difference": -0.2, "mean_absolute_difference_as_percent_of_the_mean_size": 2.8, "mean_absolute_difference_in_changes_between_members_as_percent_of_their_mean_size": 42.1}}}, {"quantity": "the adiabatic electron affinity, in eV", "methods_and_checks": ["Single points in PySCF, in a triple-zeta basis with diffuse functions (quadruple zeta for CCSD(T)), on ωB97X-D3(BJ) structures, with a shared spin–orbit shift and, unless the value is vertical, zero-point energy. A member may never have been made. Each ion has the lowest form that any start reached. Other isomers weren't searched for, and may lie lower. The check that follows covers only the members that are marked as within it. On 36 measured adiabatic electron affinities of transition metals' compounds (mostly oxides and carbonyls, with only two halides), ωB97M-V is off by a mean of 0.20 eV (9.8%), which passes the limit of 12% that was set beforehand, as do its trends."], "members": [{"member": "TaCl4", "note": "The singlet of TaCl4⁻ lies too close to its triplet to be sure of its spin.", "ωB97M-V": 1.92, "PBE0-D3(BJ)": 1.79, "r²SCAN-D4": 1.7, "B2GP-PLYP-D3(BJ)": 1.74, "CCSD(T)": 1.82}, {"member": "TaCl3I", "ωB97M-V": 2.14, "PBE0-D3(BJ)": 1.98, "r²SCAN-D4": 1.91, "B2GP-PLYP-D3(BJ)": 1.9, "CCSD(T)": 2.01}, {"member": "TaI4", "ωB97M-V": 2.62, "PBE0-D3(BJ)": 2.4, "r²SCAN-D4": 2.37, "B2GP-PLYP-D3(BJ)": 2.22, "CCSD(T)": 2.41}], "agreement": {"margin": 0.05, "all methods": {"on_each_member's_sign": {"agree": 3, "disagree": 0}, "on_each_pair's_order": {"agree": 3, "disagree": 0}}, "PBE0-D3(BJ) against ωB97M-V": {"on_each_member's_sign": {"agree": 3, "disagree": 0}, "on_each_pair's_order": {"agree": 3, "disagree": 0}, "mean_difference": -0.17, "mean_absolute_difference_as_percent_of_the_mean_size": 7.6, "mean_absolute_difference_in_changes_between_members_as_percent_of_their_mean_size": 12.9}, "r²SCAN-D4 against ωB97M-V": {"on_each_member's_sign": {"agree": 3, "disagree": 0}, "on_each_pair's_order": {"agree": 3, "disagree": 0}, "mean_difference": -0.233, "mean_absolute_difference_as_percent_of_the_mean_size": 10.5, "mean_absolute_difference_in_changes_between_members_as_percent_of_their_mean_size": 4.3}, "B2GP-PLYP-D3(BJ) against ωB97M-V": {"on_each_member's_sign": {"agree": 3, "disagree": 0}, "on_each_pair's_order": {"agree": 3, "disagree": 0}, "mean_difference": -0.273, "mean_absolute_difference_as_percent_of_the_mean_size": 12.3, "mean_absolute_difference_in_changes_between_members_as_percent_of_their_mean_size": 31.4}, "CCSD(T) against ωB97M-V": {"on_each_member's_sign": {"agree": 3, "disagree": 0}, "on_each_pair's_order": {"agree": 3, "disagree": 0}, "mean_difference": -0.147, "mean_absolute_difference_as_percent_of_the_mean_size": 6.6, "mean_absolute_difference_in_changes_between_members_as_percent_of_their_mean_size": 15.7}}}, {"quantity": "the peak of the total cross section for ionisation by electrons, in Å²", "methods_and_checks": ["The binary-encounter-Bethe (BEB) model, on PySCF's Hartree–Fock orbitals with its threshold moved to DFT's ionisation energy, or on G₀W₀'s levels from ωB97X-D3(BJ). Both have core potentials beyond Ne. On 1 measured peak cross section of a transition metal's compound, BEB on Hartree–Fock's levels is off by 0.30 Å² (2.0%), but that is too few to judge."], "members": [{"member": "TaCl4", "BEB on Hartree–Fock's levels": 15.6, "BEB on G₀W₀'s levels": 18.0}, {"member": "TaCl3I", "BEB on Hartree–Fock's levels": 17.7, "BEB on G₀W₀'s levels": 20.3}, {"member": "TaI4", "BEB on Hartree–Fock's levels": 24.3, "BEB on G₀W₀'s levels": 27.6}], "agreement": {"BEB on G₀W₀'s levels against BEB on Hartree–Fock's levels": {"on_each_member's_sign": {"agree": 3, "disagree": 0}, "on_each_pair's_order": {"agree": 3, "disagree": 0}, "mean_difference": 2.77, "mean_absolute_difference_as_percent_of_the_mean_size": 14.4, "mean_absolute_difference_in_changes_between_members_as_percent_of_their_mean_size": 10.3}}}, {"quantity": "the mean static electronic polarisability, in Å³", "methods_and_checks": ["ωB97M-V without its VV10 term, in PySCF, with all electrons in x2c-TZVPPall and diffuse functions. The polarisability is the electronic part alone, from the dipole in small static fields. The check that follows covers only the members that are marked as within it. On 16 measured polarisabilities (of hydrides, halides, three metallocenes and OsO4), ωB97M-V is off by a mean of 0.31 Å³ (3.6%), which passes the limit of 6% that was set beforehand, as do its trends."], "members": [{"member": "TaCl4", "ωB97M-V": 14.7}, {"member": "TaCl3I", "ωB97M-V": 18.1}, {"member": "TaI4", "ωB97M-V": 28.5}]}]}